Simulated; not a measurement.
{"formula": "LiAcAsH", "space_group": "P4/nmm", "property": "spin–orbit splittings at the band edges", "method": {"name": "r²SCAN with spin–orbit coupling", "program": "dft", "known_error": "In our tests on 11 semiconductors with no atom heavier than tellurium, r²SCAN's split-off energies were typically 5% under the measured ones (in Carrier and Wei, arXiv:cond-mat/0403409), while its gaps are usually too narrow, and its spin splittings have had only one test against measurement (Sakano et al., arXiv:1205.3005)."}, "notes": ["The bands, and so the gap, were made self-consistent with spin–orbit coupling, with no atom moved.", "The crystal has an inversion, which with time reversal keeps every level twofold, so no band's spins are split."], "values": {"r²SCAN_gap_without_the_coupling_eV": 0.85, "r²SCAN_gap_with_the_coupling_eV": 0.83, "valence_top_at": "Z", "conduction_bottom_at": "Γ", "valence_split_off_energy_eV": 0.38, "valence_spin_splitting_meV": 0, "valence_spin_splitting_coefficient_α_eV_Å": 0, "conduction_spin_splitting_meV": 0, "conduction_spin_splitting_coefficient_α_eV_Å": 0}, "structure": {"origin_choice": 2, "cell": {"a": 4.25, "c": 8.583}, "sites": [["Li", "2a", 0.75, 0.25, 0], ["Ac", "2c", 0.25, 0.25, 0.3295], ["As", "2c", 0.25, 0.25, 0.8144], ["H", "2b", 0.75, 0.25, 0.5]], "relaxed_in": "r²SCAN", "starting_structure": "a calculated one from the Alexandria database"}, "ground_state": {"method": "r²SCAN", "program": "dft", "energy_above_hull_meV_per_atom": 0, "magnetic_order": "none"}, "notes_on_the_results": {"notes": ["Without the coupling, the valence edge at Z has three levels within 300 meV. With it, the second pair of levels there lies 184 meV lower than the first, and the third 531 meV lower. That fits one threefold level which the crystal field has split, with a split-off energy of 385 meV, though the levels' orbitals weren't examined.", "Without the coupling, the conduction edge isn't a threefold level that lies clear of the other bands, so it gets no split-off energy.", "The remaining notes are on the crystal's structure and ground state.", "At its size, the gap in r²SCAN is typically 20 to 40% too narrow, by our tests, and can be under half the real one."]}, "run_times": {"this_property": ["r²SCAN+SOC single point with band energies (8 atoms, 100 k-points, with a search for the band edges over many further k-points): 35 s on 16 vCPUs (AMD EPYC)."]}}